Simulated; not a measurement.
{"formula": "SrZn2AlGe", "space_group": "Imm2", "property": "orbital make-up of the electronic states", "method": {"name": "r²SCAN, with Löwdin's projections of the states", "program": "our DFT code", "known_error": "In our tests on 61 crystals, our DFT code and VASP agreed within 0.05 eV on a centre and 1 point on a share nine times in ten, but another choice of orbitals often changes a share by 10 to 60% of itself, and typically moves a centre by 0.1 eV, or by 0.3 for an early metal's d and 0.7 for a metal's p."}, "notes": ["Our DFT code projects the states on free atoms' orbitals, made orthogonal by Löwdin's method, and our own script averages over energy, so counts and shares are approximate.", "A shell's centre is the mean energy of the middle 80% of its filled states, over all its element's atoms, and its marks are the means around their 10% and 90% points. Its count includes its share of the bonds, so a formally empty shell has one too.", "In our tests against measurement (in arXiv:1505.05245 and arXiv:2007.11150), r²SCAN put the d states of Zn and Cd 1.6 to 3.2 eV too high.", "Energies are from the Fermi level, and states are counted down to −17 eV. A shell may have gaps between its marks, so its centre is a mean and needn't be a level. Weight in a distant band can pull a mark far out, and the centre too.", "Densities of states are of both spins, and are converged to about 5%, except beside narrow peaks and in dips. Those at the Fermi level are averaged over about 0.1 eV, so beside a steep edge they take in its tail.", "The rest of the states lies in shells that aren't named, such as most elements' outer s, or in no orbital, as between the atoms. Most metals' empty p shells aren't projected on, so their neighbours' counts and shares take in part of that weight.", "The empty d shell of Sr is projected on for the shares, and not for the counts.", "The d shell of Sr is wide enough to take in part of the neighbours' states, so its weight at the Fermi level can be too high."], "structure": {"cell": {"a": 4.198, "b": 4.29, "c": 11.145}, "sites": [["Sr", "2a", 0, 0, 0], ["Zn", "2a", 0, 0, 0.3808], ["Zn", "2b", 0, 0.5, 0.7517], ["Al", "2b", 0, 0.5, 0.2513], ["Ge", "2a", 0, 0, 0.61]], "relaxed_in": "r²SCAN", "starting_structure": "a calculated one from the Alexandria database"}, "values": {"filled_shells": {"Zn 3d": {"electrons_per_atom": 10.0, "centre_eV": -7.73, "lower_mark_eV": -8.1, "upper_mark_eV": -7.3}, "Al 3p": {"electrons_per_atom": 2.8, "centre_eV": -3.51, "lower_mark_eV": -8.5, "upper_mark_eV": -0.9}, "Ge 4s": {"electrons_per_atom": 1.5, "centre_eV": -8.89, "lower_mark_eV": -10.4, "upper_mark_eV": -4.0}, "Ge 4p": {"electrons_per_atom": 3.8, "centre_eV": -2.97, "lower_mark_eV": -6.1, "upper_mark_eV": -1.0}}, "states_at_the_fermi_level_per_eV_per_atom": 0.22, "mean_states_per_eV_per_atom_in_ranges_from_the_fermi_level": {"−1.5 to 0 eV": 0.3, "−0.3 to 0 eV": 0.22, "0 to 0.3 eV": 0.19, "0 to 1.5 eV": 0.31}, "shares_at_the_fermi_level_percent": {"Sr 4d": 30, "Al 3p": 20, "Ge 4p": 16, "Zn 3d": 2, "Ge 4s": 1, "the rest": 31}, "states_at_the_fermi_level_per_eV_per_atom_of_its_element": {"Sr 4d": 0.34, "Zn 3d": 0.009, "Al 3p": 0.22, "Ge 4s": 0.014, "Ge 4p": 0.18}}, "ground_state": {"method": "r²SCAN", "program": "our DFT code", "energy_above_hull_meV_per_atom": 11, "magnetic_order": "none"}, "notes_on_the_results": {"notes": ["Within 1.5 eV of the Fermi level the density of states, per eV and atom and averaged over about 0.1 eV, is highest (0.52) at +1.15 eV. Within 1.5 eV of the Fermi level it is lowest (0.16) at +0.30 eV."]}, "run_times": {"this_property": ["Our DFT code, r²SCAN single point with density of states, 2 runs (5 atoms, 9×9×9 k-mesh, 17×17×17 k-mesh for the density of states): 30 to 32 s each on 16 vCPUs (AMD EPYC).", "Of these, the runs added for the analysis of the shells (methods run: r²SCAN) used 8.5 vCPU-minutes.", "Of these, the runs added for the analysis of the Fermi level (methods run: r²SCAN) used 8.0 vCPU-minutes.", "A calculation may also rest on runs that weren't added for it."]}}